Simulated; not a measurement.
{"material": "amorphous Ti₄₇Si₃₁Nb₂₂ oxide", "nominal_atomic_percent": {"Nb": 7.07, "O": 67.85, "Si": 9.97, "Ti": 15.11}, "how_its_cells_were_made": "The learned potential PET-MAD-S 1.6 cooled 6 melts of about 100 atoms (starting temperature 3600 to 4000 K) at 79 to 87 K/ps, with its pressure corrected to DFT's, to 45% of their starting temperature, and then to 300 K in a few ps. VASP, in r²SCAN+rVV10 without spin, then relaxed each glass's atoms and volume at 0 K. Springs kept the hot anions from pairing. So fast a quench leaves more disorder than a real glass has, and the composition may really crystallise or unmix.", "cell": "Number 5 of 6. One cell's values scatter about the glass's.", "atoms_in_the_cell": {"Nb": 8, "O": 70, "Si": 10, "Ti": 15}, "structure": {"method": "A learned potential's quench, last relaxed in r²SCAN+rVV10 by our DFT code.", "cubic_cell_side_angstrom": 11.099, "positions_angstrom": {"Nb": [[8.44, 2.38, 4.53], [8.48, 8.07, 8.38], [10.09, 6.59, 10.91], [0.73, 8.94, 3.85], [0.53, 1.06, 3.85], [8.34, 8.08, 4.63], [2.55, 6.67, 6.69], [2.87, 6.16, 3.05]], "O": [[8.11, 9.62, 3.71], [10.92, 1.35, 2.05], [10.38, 1.79, 4.9], [10.57, 10.44, 3.29], [5.77, 1.5, 7.19], [10.26, 8.05, 4.22], [4.89, 6.92, 7.92], [0.72, 6.38, 6.83], [10.68, 1.04, 8.61], [4.02, 0.99, 2.75], [3.12, 4.31, 10.42], [9.56, 4.79, 6.31], [1.58, 7.58, 2.88], [1.16, 3.33, 8.65], [1.87, 2.34, 3.73], [10.95, 2.31, 10.75], [6.86, 3.42, 10.79], [6.26, 5.32, 2.58], [10.96, 8.08, 0.49], [6.83, 8.75, 8.46], [2.49, 6.08, 8.71], [10.86, 5.44, 3.69], [5.34, 9.16, 6.2], [3.2, 4.74, 6.8], [2.43, 5.59, 1.42], [5.57, 0.91, 10.73], [3.49, 0.05, 6.79], [4.98, 4.32, 8.87], [6.37, 7.57, 4.42], [8.21, 1.74, 6.34], [9.69, 9.54, 8.81], [7.0, 3.53, 4.61], [4.57, 9.93, 9.29], [9.69, 3.53, 8.88], [9.47, 5.64, 1.33], [6.64, 9.7, 10.93], [2.12, 2.21, 1.04], [0.76, 10.19, 7.51], [4.41, 7.08, 2.41], [6.81, 7.71, 1.55], [8.36, 7.71, 10.52], [8.32, 0.9, 0.91], [4.39, 9.41, 3.79], [4.64, 3.29, 1.18], [0.23, 3.91, 1.69], [5.35, 5.95, 0.17], [5.73, 5.34, 5.85], [4.25, 10.03, 0.8], [0.52, 5.62, 10.57], [1.55, 10.71, 4.72], [2.99, 8.49, 7.44], [7.94, 0.99, 3.5], [1.83, 9.96, 2.07], [1.58, 8.4, 5.44], [9.7, 6.41, 8.96], [3.5, 4.25, 3.49], [2.48, 7.88, 10.89], [7.72, 1.43, 8.97], [9.16, 3.55, 3.12], [0.79, 10.26, 10.16], [8.8, 9.43, 1.29], [8.37, 6.18, 4.27], [0.93, 3.64, 5.78], [8.65, 8.29, 6.48], [3.5, 2.22, 8.29], [7.49, 6.24, 8.0], [3.85, 7.19, 5.1], [7.27, 3.75, 7.68], [2.01, 5.68, 4.86], [3.77, 2.4, 5.69]], "Si": [[10.98, 10.56, 8.83], [5.23, 10.43, 10.66], [7.62, 8.66, 0.53], [10.95, 2.55, 9.17], [0.52, 2.46, 1.08], [4.99, 8.32, 4.85], [7.23, 2.09, 7.57], [5.73, 6.52, 1.65], [10.14, 4.65, 2.49], [4.16, 1.52, 7.0]], "Ti": [[2.17, 9.94, 6.5], [5.88, 5.36, 7.61], [8.88, 4.83, 7.94], [5.18, 4.18, 10.77], [7.25, 1.65, 10.72], [0.11, 5.19, 5.48], [6.77, 5.34, 4.32], [3.65, 10.38, 2.45], [1.39, 9.12, 0.36], [3.4, 2.65, 2.27], [4.94, 8.73, 7.92], [8.92, 10.92, 2.34], [2.91, 3.92, 8.57], [2.32, 6.0, 10.53], [2.66, 3.73, 5.15]]}}, "density": {"method": "The volume that VASP's r²SCAN+rVV10 gave after the learned potential's quench.", "known_error": "It was 4% from the measured density (root mean square) in 45 oxide glasses and dense films.", "g_per_cm3": 3.48}, "thermal_conductivity": {"method": "Calculated by the harmonic theory of Allen and Feldman, in r²SCAN+rVV10 without spin, by our plane-wave PAW DFT code. That relaxed the cell's atoms again at its volume, to 0.003 eV/Å, and found its force constants by perturbation theory, at 500 eV and Γ. They were interpolated to 4×4×4 wavevectors, with the long-ranged forces of the Born charges. A mode's diffusivity sums its couplings to the others by the heat flux, and we gave that sum's delta function a Gaussian's standard deviation of 1.2 meV, which is four spacings of the lower half of the modes. The modes have Bose–Einstein statistics, and the structure is frozen at every temperature. Anharmonicity, the long free paths of sound waves, any electrons' heat and a film's interfaces are left out.", "known_error": "It usually reads low, and it failed its check on films. For about 55 bulk oxide glasses at room temperature, it gave a median 0.8 of the measured value, and 0.65 to 1.1 for eight in ten. About a quarter of those were measured as diffusivities, which we multiplied by our own heat capacities. For 19 oxide and nitride films the median was 0.8 too, but that range was 0.5 to 1.6, and it predicted the changes between one laboratory's films no better than assuming none. In–Zn and In–Ga–Zn oxides read 0.45 to 0.75, and no oxide of Hf or Zr could be checked. Other temperatures are nearly unchecked, and the cold values can be much lower still, as Si₃N₄'s was at 100 K.", "cautions": ["Some of these results are doubtful; see the notes after them."], "at_300_k_w_per_m_k": 0.916, "along_x_y_and_z_at_300_k_w_per_m_k": [0.89, 0.908, 0.95], "by_temperature_w_per_m_k": {"100 K": 0.465, "150 K": 0.637, "200 K": 0.758, "250 K": 0.848, "300 K": 0.916, "400 K": 1.01, "500 K": 1.06, "600 K": 1.1}, "notes_on_the_results": {"cautions": ["In this cell, some interpolated modes away from Γ are imaginary, and are left out."]}}, "dielectric_response": {"method": "Perturbation theory in r²SCAN+rVV10 by our DFT code, on a shifted 2×2×2 mesh, with the ions' part from the harmonic modes at Γ. One soft mode can dominate that part in a cell.", "known_error": "These weren't themselves checked against measurements. In 356 oxide cells both constants were a median 2% above those of a method in VASP, whose static constant erred by about 25% against measured oxides. That one was 1.6 to 1.8 times too high for five of nine films with much La or Zr, and only 0.4 to 0.6 of the four highest measured constants, those of Nb₂O₅, SrTa₂O₆, LaLuO₃ and a bismuth borate.", "electronic_dielectric_constant": 3.96, "static_dielectric_constant": 16.2, "mean_born_charges_e": {"Nb": 5.74, "O": -2.27, "Si": 4.1, "Ti": 4.79}}, "run_times": ["r²SCAN+rVV10 relaxation, perturbation theory with a field and Allen–Feldman sums in our DFT code (103 atoms): 558 s on 16 vCPUs (AMD EPYC)."]}